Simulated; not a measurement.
{"formula": "CaSn(PO4)2", "space_group": "C2/m", "property": "effective masses", "method": {"name": "r²SCAN without spin–orbit coupling or phonons, as the bare bands' conductivity masses, averaged over each edge's carriers at 300 K", "program": "The DFT code and BoltzTraP2 26.3.1", "known_error": "In our tests against HSE06 with spin–orbit coupling, r²SCAN's mean masses were 8% off for the electrons of 12 semiconductors and 13% off for the holes of nine, which were mostly too light."}, "notes": ["A carrier's mass is the harmonic mean over directions.", "The distance to the next band is the least at one k-point, among the states within 0.1 eV of the edge.", "Coordinates of k are in the reciprocal axes of the conventional cell.", "The remaining notes are on the crystal's structure and ground state.", "The gap in r²SCAN is typically 20 to 30% too narrow, by our tests."], "structure": {"cell": {"a": 7.995, "b": 5.278, "c": 7.177, "beta": 91.45}, "sites": [["Ca", "2a", 0, 0, 0], ["Sn", "2c", 0, 0, 0.5], ["P", "4i", 0.3613, 0, 0.7274], ["O", "4i", 0.247, 0, 0.5527], ["O", "4i", 0.2791, 0, 0.9124], ["O", "8j", 0.0257, 0.2588, 0.2861]], "relaxed_in": "r²SCAN", "starting_structure": "a calculated one, made by putting other elements into a structure from the Materials Project or the Crystallography Open Database and relaxing it with the learned potential PET-OMat"}, "values": {"electron_mass_mₑ": 0.7, "electron_masses_by_direction_mₑ": {"along b": 0.51, "at 6° from the normal to the bc plane": 0.81, "at 6° from c": 0.91}, "electron_density_of_states_mass_mₑ": 0.7, "effective_density_of_conduction_states_at_300_K_per_cm3": 1.5e+19, "conduction_bottom_at": "Γ", "distance_to_the_next_conduction_band_eV": 2.72, "hole_mass_mₑ": 2.4, "hole_masses_by_direction_mₑ": {"along b": 1.6, "at 16° from [10−1]": 1.7, "at 10° from [101]": 19}, "hole_density_of_states_mass_mₑ": 4.4, "effective_density_of_valence_states_at_300_K_per_cm3": 2.3e+20, "valence_top_at": "zone-boundary point k = (1, 0, 0)", "distance_to_the_next_valence_band_eV": 0.33}, "ground_state": {"method": "r²SCAN", "program": "dft", "energy_above_hull_meV_per_atom": 2, "magnetic_order": "none"}, "run_times": {"this_property": ["r²SCAN single point with band energies (12 atoms, 60 k-points, bands at 105 k-points): 23 s on 4 vCPUs (AMD EPYC).", "r²SCAN single point with band energies, 4 runs (12 atoms, 60 k-points): from 12 s (bands at 297 k-points) to 21 s (bands at 320 k-points) on 16 vCPUs, summing to 63 s.", "BoltzTraP2, band interpolation and Boltzmann transport (12 atoms, 4 bands, 619 irreducible k-points): 10 s on 4 vCPUs (AMD EPYC).", "Together these used 19 vCPU-minutes."]}}